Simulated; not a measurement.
{"film": "amorphous In–Ga–Zn oxide (In:Ga:Zn = 5:1:3)", "defect": "one H in an oxygen vacancy", "method": "Plane-wave PAW DFT in VASP 6.6.1, with the potentials In_d, Ga_d_GW, Zn, O and H, at 450 eV, in a periodic amorphous cell of about 72 metal atoms, made self-consistent at the one k-point (¼, ¼, ¼). Each run begins with a rough one in PBEsol, which in a charged cell gives a BRMIX warning, as it starts from neutral atoms. Every run is a single point at a structure that r²SCAN relaxed in our DFT code, in a cell that a learned potential had quenched. A defect's structure is a minimum from a search about one site. It needn't be the lowest there, nor its charge the stable one. The cell has one defect for about 100 O, and a uniform background cancels any charge. Its O are matched to the perfect film's by the least movement, which also names any vacant site, and a distance from the defect is from the nearest of that site and its H. r²SCAN and LAK are meta-GGAs, and HSE06 is a screened hybrid. A quadrupole coupling, as NMR sees it, is C_Q = eQV_zz/h, where V_zz is the largest principal value in size of the electric field gradient at the nucleus, with the atoms at rest and no spin. η is that tensor's asymmetry, from 0 to 1, and near 1 the sign of C_Q means little. Q is 2.85783 for ²H, −25.58 for ¹⁷O, 772 for ¹¹⁵In, 107 for ⁷¹Ga and 122 for ⁶⁷Zn, in mb (Pyykkö, Mol. Phys. 116, 1328, 2018), the last good to 8%. The cores are frozen, so their polarisation is left out. The atoms described are any H, any hydroxyl's O, the nearest metal to any H on metal and, where electrons are trapped, the nearby metal or pair of metals whose spheres gain most s electrons in r²SCAN. Beside an H, those must also match the metals that hold the electrons in our DFT code. If that leaves no O or no metal, the most changed one is added, which is that within 4 Å whose 1s level the defect moves most, up or down. In, Ga and Zn count as bonded to O within 2.65, 2.35 and 2.5 Å, and to H within 2.45, 2.2 and 2.25, and H to O within 1.3.", "film's_making": "The film is modelled by 6 cubic, periodic and stoichiometric cells of 168 atoms, with no surface and no hydrogen of their own. A learned potential cooled each from a melt, at 10 K/ps from 1,900 to 700 K, at no pressure. 2 more of this film's cells were dropped for beginning to crystallise. r²SCAN relaxed the cells to zero pressure, though a cube keeps a shear stress of about 1 GPa, and aged them: it put a vacancy (neutral, and +2) or a proton at each O, or a hydride beside each metal atom, relaxed, undid that and relaxed again, and kept any form that was over 0.04 eV lower with no O–O or metal–metal bond. A wider search can still find lower ones. A sputtered or ALD film isn't made so, and its structure may differ.", "known_errors": "Against PySCF's r²SCAN with all electrons in 11 small molecules, the gradients at In, Ga and Zn were on average 10 to 12% too small with the usual potentials, and 2 to 4% with semicore ones, which free the next s and p shells. With either they were about 4% too small at O, and 3% too large at H. In four cells of amorphous InGaZnO₄, semicore potentials raised In's by 10%, Ga's by 9% and Zn's by 4%. No value here is corrected for that. In five defects' cells with the usual potentials, a cutoff of 600 eV or four k-points moved an element's in r²SCAN by under 1% on average. No larger cell was tried, and no second code has repeated a film.", "lab_check": "Against seven measured couplings of Zn, Ga and O in crystalline oxides and hydroxides, r²SCAN's median miss was 20%, which misses our bar of 15%, LAK's 20% and HSE06's 18%. r²SCAN's were 20 to 26% too small at three Ga, 43% at the one Zn, and up to 17% too large at three O. With semicore potentials, which we tried afterwards, its median miss was 18%. We found none at In or H, or in a film.", "series": "Quadrupole couplings: single H atoms in oxygen vacancies in amorphous In–Ga–Zn oxide (In:Ga:Zn = 5:1:3)", "cell": {"name": "cell 5, site 82", "atoms_with_no_defect": "In40 Ga8 Zn24 O96", "side_Å": 12.97, "film's_density_g/cm³": 6.31}, "charge": "−1", "hydrogen_is": "H on metal", "metals_about_the_vacant_site_in_the_perfect_film": "In4", "atoms_within_4_Å_of_the_defect_or_described_below,_by_their_numbers_in_this_cell,_xyz_in_Å": "the vacant site: 1.34 -0.38 -0.78; H 167: 0.00 0.00 0.00; In 27: 1.48 -1.92 -1.73; In 6: -0.08 1.84 0.12; In 24: 2.73 0.72 -1.48; In 32: 1.30 -1.00 1.20; O 117: 1.12 1.19 1.80; O 146: -0.73 -1.85 1.42; O 125: -1.69 0.29 -1.96; O 100: 1.50 -2.89 0.20; O 152: 0.89 2.10 -1.76; O 114: -0.62 -2.58 -1.37; O 111: -2.12 2.11 0.12; O 165: 3.62 -0.79 1.15; Ga 41: -2.02 -1.51 -1.77; O 145: 2.52 0.29 -3.74; Zn 63: -2.60 1.38 1.86; O 102: 3.58 -2.43 -2.50; O 118: 3.24 2.44 0.16; O 155: 4.80 0.17 -1.21; O 73: 1.19 -2.59 -3.74; In 3: -0.49 1.77 -3.28; In 38: -0.56 -3.73 0.56; O 93: 1.69 -1.18 3.25; O 75: 0.95 3.76 0.44; In 37: 0.74 0.67 3.82; In 12: -1.92 -1.74 3.03; O 95: -1.24 2.02 3.22", "about_this_form": ["In r²SCAN this form's highest filled level lies over the conduction edge or within 0.3 eV of it, so in a larger cell the band may take its electrons.", "Its H is bonded as at charge +1, and metals nearby trap the two further electrons. Except in Ga-rich films with no In, such forms nearly always lie over their site's form at +1 in HSE06, even with the Fermi level at the conduction edge."], "nuclei": [{"nucleus": "²H of atom 167", "is": "an H on metal", "neighbours_(and_how_many_O_each_metal_has)": "In at 1.85 Å (4 O), In at 2.03 Å (5 O); nearest O at 2.43 and 2.44 Å", "C_Q_MHz": {"r²SCAN": 0.045, "LAK": 0.047, "HSE06": 0.046}, "η": {"r²SCAN": 0.49, "LAK": 0.5, "HSE06": 0.49}}, {"nucleus": "¹⁷O of atom 75", "is": "the most changed O within 4 Å", "neighbours_(and_how_many_O_each_metal_has)": "Zn at 1.98 Å (5 O), In at 2.13 Å (6 O), In at 2.20 Å (4 O), In at 2.23 Å (6 O)", "from_the_defect_Å": 3.9, "in_the_perfect_film": "Zn at 1.89 Å (5 O), In at 2.02 Å (6 O), In at 2.10 Å (6 O)", "moved_from_there_Å": 0.27, "in_the_perfect_film_in_r²SCAN": {"C_Q_MHz": 3.21, "η": 0.98}, "C_Q_MHz": {"r²SCAN": 3.11, "LAK": 2.95, "HSE06": 3.19}, "η": {"r²SCAN": 0.94, "LAK": 0.98, "HSE06": 0.91}}, {"nucleus": "¹¹⁵In of atom 6", "is": "the nearest metal to an H on metal", "neighbours": "O at 2.06, 2.13, 2.16 and 2.20 Å; H at 1.85 Å; nearest metal Zn at 3.10 Å", "from_the_defect_Å": 1.85, "in_the_perfect_film": "O at 2.09, 2.12, 2.14, 2.20 and 2.21 Å; nearest metal Zn at 3.18 Å", "moved_from_there_Å": 0.88, "in_the_perfect_film_in_r²SCAN": {"C_Q_MHz": 232, "η": 0.61}, "C_Q_MHz": {"r²SCAN": 141, "LAK": 142, "HSE06": 150}, "η": {"r²SCAN": 0.54, "LAK": 0.58, "HSE06": 0.51}}, {"nucleus": "¹¹⁵In of atom 24", "is": "a metal with a share of the trapped electrons", "neighbours": "O at 2.16, 2.29, 2.31, 2.32 and 2.43 Å; nearest metal In at 2.92 Å", "from_the_defect_Å": 1.91, "in_the_perfect_film": "O at 2.11, 2.13, 2.17, 2.20, 2.23 and 2.34 Å; nearest metal In at 3.12 Å", "moved_from_there_Å": 0.29, "s_electrons_gained_in_r²SCAN": 0.12, "in_the_perfect_film_in_r²SCAN": {"C_Q_MHz": -114, "η": 0.3}, "C_Q_MHz": {"r²SCAN": 202, "LAK": 210, "HSE06": 215}, "η": {"r²SCAN": 0.78, "LAK": 0.88, "HSE06": 0.82}}, {"nucleus": "¹¹⁵In of atom 27", "is": "a metal with a share of the trapped electrons", "neighbours": "O at 2.14, 2.17, 2.23 and 2.30 Å; nearest metal In at 2.92 Å", "from_the_defect_Å": 1.81, "in_the_perfect_film": "O at 2.09, 2.11, 2.16, 2.16, 2.23 and 2.42 Å; nearest metal In at 3.07 Å", "moved_from_there_Å": 0.44, "s_electrons_gained_in_r²SCAN": 0.12, "in_the_perfect_film_in_r²SCAN": {"C_Q_MHz": -231, "η": 0.66}, "C_Q_MHz": {"r²SCAN": 211, "LAK": 212, "HSE06": 222}, "η": {"r²SCAN": 0.46, "LAK": 0.52, "HSE06": 0.48}}], "other_atoms_within_4_Å": {"columns": "the atom (and its neighbours), its distance from the defect in Å, C_Q in MHz in the perfect film in r²SCAN, the same here in r²SCAN, LAK and HSE06, and η here in r²SCAN", "rows": ["In 32 (5 O and 1 H, was 6 O) 2.03 -225 -160 -156 -166 0.51", "O 117 (In4) 2.43 3.78 2.55 2.33 2.75 0.81", "O 146 (In3) 2.44 4.07 5.10 4.68 5.40 0.10", "O 125 (In2Ga) 2.61 4.33 5.74 5.47 5.91 0.61", "O 100 (In4) 2.70 -2.30 -3.73 -3.45 -3.87 0.45", "O 152 (In4) 2.70 3.71 -2.40 -2.26 -2.54 0.89", "O 114 (In2Ga) 2.99 5.27 4.74 4.53 4.89 0.43", "O 111 (In2Zn2) 2.99 2.59 2.37 2.28 2.47 0.74", "O 165 (InGaZn) 3.01 -4.99 -5.23 -4.94 -5.49 0.85", "Ga 41 (4 O) 3.08 -13.2 -16.5 -16.6 -17.4 0.72", "O 145 (In2Zn2) 3.26 2.91 2.60 2.46 2.80 0.83", "Zn 63 (4 O) 3.48 -22.3 -23.1 -23.4 -24.2 0.97", "O 102 (In2Zn2) 3.49 -1.52 -1.30 -1.32 -1.43 0.34", "O 118 (In4) 3.52 3.94 -3.44 -3.22 -3.57 0.75", "O 155 (In2Ga) 3.53 4.71 4.46 4.11 4.66 0.38", "O 73 (In3Zn) 3.70 1.23 -1.00 -0.88 -1.04 0.76", "In 3 (5 O, was 4 O) 3.76 194 199 200 210 0.69", "In 38 (7 O) 3.81 132 -224 -223 -236 0.10", "O 93 (In2Zn) 3.85 3.39 3.01 2.77 3.29 0.56", "In 37 (5 O) 3.94 -255 -316 -312 -334 0.39", "In 12 (5 O) 3.99 245 271 270 285 0.11", "O 95 (In3Zn) 4.00 2.03 2.22 2.12 2.26 0.63"]}, "run_times": ["r²SCAN ground state, with core levels and field gradients, in VASP, 2 runs (168 atoms): 687 to 848 s each on 16 vCPUs (AMD EPYC, Intel Xeon).", "LAK ground state, with core levels and field gradients, in VASP (168 atoms): 950 s on 16 vCPUs (AMD EPYC).", "HSE06 ground state, with core levels and field gradients, in VASP (168 atoms): 3,508 s on 16 vCPUs (AMD EPYC)."]}